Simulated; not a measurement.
{"formula": "Sr2NiZn6Ga", "space_group": "R-3m", "property": "electric field gradients and quadrupole couplings", "method": {"name": "r²SCAN", "program": "our DFT code", "known_error": "In our tests on 74 crystals, 83 quadrupole couplings of various elements lay typically 10% from the measured ones, and within 25% four times in five, though small ones can be far off."}, "notes": ["The gradients are for atoms at rest. Vzz is the tensor's principal value of largest size. A coupling is the size of eQVzz/h, for the isotope's tabulated quadrupole moment Q (Stone, IAEA, INDC(NDS)-0833, 2021).", "The gradient at Ni is less sure than the known error says. In our repeats of gradients over 0.3 × 10²¹ V/m² that passed our other checks, our DFT code's and VASP's sizes differed by over a quarter at 17 of 48 sites of Ni and 12 of 44 of Ir, against 4% of all others."], "caution": "Some of these results are doubtful; see the notes after them.", "values": {"sites": {"Sr": {"Vzz_1e21_V_per_m2": -5.19, "asymmetry": 0.0, "isotope": "87Sr", "quadrupole_coupling_size_MHz": 38.2, "highest_NQR_line_MHz": 6.37}, "Ni": {"Vzz_1e21_V_per_m2": 0.23, "asymmetry": 0.0, "isotope": "61Ni", "quadrupole_coupling_size_MHz": 0.903, "highest_NQR_line_MHz": 0.451}, "Zn": {"Vzz_1e21_V_per_m2": -6.25, "asymmetry": 0.03, "isotope": "67Zn", "quadrupole_coupling_size_MHz": 18.4, "highest_NQR_line_MHz": 5.53}, "Ga": {"Vzz_1e21_V_per_m2": 1.77, "asymmetry": 0.0, "Vzz_axis": "along c", "isotope": "69Ga", "quadrupole_coupling_size_MHz": 7.34, "highest_NQR_line_MHz": 3.67}}}, "structure": {"cell": {"a": 6.433, "c": 16.876}, "sites": [["Sr", "6c", 0, 0, 0.2032], ["Ni", "3a", 0, 0, 0], ["Zn", "18h", 0.1364, 0.8636, 0.6215], ["Ga", "3b", 0, 0, 0.5]], "relaxed_in": "r²SCAN", "starting_structure": "a calculated one from the Alexandria database"}, "ground_state": {"method": "r²SCAN", "program": "our DFT code", "energy_above_hull_meV_per_atom": 67, "magnetic_order": "none"}, "notes_on_the_results": {"notes": ["By Löwdin's projections, Ga's p orbital along the axis of Vzz holds 1.10 electrons, and the two across it 1.14 each on average. These counts move charge from anions to cations, so they compare only between sites with like neighbours, and to about 0.03 electron. In our tests an imbalance of under 0.2 electron followed the gradient poorly.", "At Sr, Ni and Zn, a coarser mesh of k-points may change the gradient by up to a quarter, or by 0.04 × 10²¹ V/m² where it is small."]}, "run_times": {"this_property": ["Our DFT code, r²SCAN single point with electric field gradients, 2 runs (10 atoms): 11 s (1,024 k-points) and 18 s (13×13×13 k-mesh) on 16 vCPUs (AMD EPYC).", "Our DFT code, r²SCAN single point (10 atoms, 448 k-points): 27 s on 4 vCPUs (AMD EPYC).", "Together these used 9.5 vCPU-minutes."]}}